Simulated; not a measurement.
{"formula": "K4TlPu3O12", "space_group": "Fmmm", "property": "relaxed structure and formation energy", "method": {"name": "r²SCAN", "program": "dft", "known_error": "On compounds of Pa to Cm in our tests, with or without rVV10, it missed over 50 measured formation enthalpies by 0.07 to 0.08 eV per atom and 147 volumes by 2.2% on average."}, "notes": ["A learned potential took the relaxation's first steps, and DFT finished it. No distortion of lower symmetry was looked for, except any that an order of spins or orbitals brings, so the crystal may be unstable against one.", "The values with spin–orbit coupling rest on a further run, with no atom moved and the spins started along c. All the others leave it out. With Pa to Cm we haven't tested the coupling's effect on the formation energy against measurement, and it can differ much between functionals and between programs.", "The hull is built from a list of measured and predicted phases of these elements, in the same method. Most of those were relaxed by a learned potential and then loosely by DFT, which in a few left the potential's cell as it was.", "In our tests the cohesive energies of Th to Cm missed by up to 1 eV per atom.", "Without spin–orbit coupling, which lowers free atoms of Tl, Pb, Bi and Po, the cohesive energy is too high.", "The density takes Pu's mass number as 244.", "A label such as K1 counts that element's sites, in the structure's order.", "The formation energy is relative to bcc K, hcp Tl, distorted δ-Pu (not its usual form, antiferromagnetic in r²SCAN, unlike the real metal) and O₂ molecules.", "Our list of phases has no other structure of this formula, so none was compared.", "A partly filled 5f shell has several states in r²SCAN, and a calculation can end in one that is up to 0.1 eV per atom above the lowest, with another gap and another ranking of the magnetic orders. An order of the 5f electrons can distort a crystal far more here than it really does: in our tests it strained a cubic one by 3.5%.", "The moments on plutonium are the spins alone, without the orbital moment, which opposes the spin and is usually as large or larger. The real moments on plutonium, and their order, may be quite different, or they may vanish.", "Plutonium has no stable isotope, so this crystal is radioactive.", "Its gap is called direct or indirect in the zone of the magnetic cell, which is twice as large as the crystal's primitive cell and folds its bands. r²SCAN puts the filled 5f levels of plutonium too high and the empty ones too low, so the real gap may be much wider than r²SCAN's, as it was by 1.5 to 2 eV in our tests of three dioxides.", "With spin–orbit coupling a gap in r²SCAN is usually too narrow, so it needn't be nearer the real one than the gap without.", "r²SCAN can choose the wrong magnetic order, or give one to a crystal that really has none."], "caution": "Some of these results are doubtful; see the notes after them.", "values": {"formation_energy_eV_per_atom": -2.352, "energy_above_hull_meV_per_atom": 41, "cohesive_energy_eV_per_atom": 4.82, "band_gap_eV": 0.67, "gap_is_direct": false, "least_direct_gap_eV": 0.7, "density_g_per_cm3": 6.45, "volume_Å3_per_atom": 16.54, "magnetic_order": "antiferromagnetic", "kind_of_order_is_decided_in_this_method": true, "net_moment_μB_per_formula_unit": 0.0, "formation_energy_with_spin_orbit_eV_per_atom": -2.414, "band_gap_with_spin_orbit_eV": 0.47, "dimensions_of_bonding": 3, "is_polar": false, "nearest_neighbours_Å": {"Pu–O": 1.83, "Tl–O": 2.51, "K–O": 3.0}, "neighbours": {"K1": "12 O at 3.00 to 3.14 Å [KO₁₂ cuboctahedron]", "K2": "12 O at 3.05 to 3.21 Å [KO₁₂ cuboctahedron]", "Tl": "6 O (2 at 2.51 and 4 at 2.54 Å) [TlO₆ octahedron, angles 82 to 98°]", "Pu1": "6 O (2 at 1.85 and 4 at 2.10 Å, the nearest two 180° apart) [PuO₆ octahedron, uneven bonds]", "Pu2": "6 O (2 at 1.83, 2 at 2.18 and 2 at 2.26 Å, the nearest two 180° apart) [PuO₆ octahedron, uneven bonds]", "O1 and O3": "2 Pu at 2.10 to 2.26 Å (177 to 180° apart) and 4 K at 3.04 to 3.12 Å", "O2 and O4": "1 Pu at 1.83 to 1.85 Å, 1 Tl at 2.51 to 2.54 Å and 4 K at 3.00 to 3.21 Å"}, "shortest_distances_of_other_pairs_Å": {"K–Tl": 3.74, "K–Pu": 3.74}, "lowest_mixture_of_other_formulas": [{"formula": "K2Pu2O7", "space_group": "P-1", "share_of_atoms": 0.55, "formation_energy_eV_per_atom": -2.639, "structure_is_by_analogy": true}, {"formula": "K2PuO4", "space_group": "I4/mmm", "share_of_atoms": 0.35, "formation_energy_eV_per_atom": -2.475, "structure_is_from": "the Materials Project"}, {"formula": "Tl4O3", "space_group": "P2_1/m", "share_of_atoms": 0.058, "formation_energy_eV_per_atom": -0.727, "structure_is_from": "the Materials Project"}, {"formula": "Tl2O3", "space_group": "Ia-3", "share_of_atoms": 0.042, "formation_energy_eV_per_atom": -0.783, "structure_is_from": "the Materials Project"}], "energy_above_that_mixture_meV_per_atom": 41}, "structure": {"cell": {"a": 8.717, "b": 12.163, "c": 12.482}, "sites": [["K", "8d", 0.25, 0, 0.25], ["K", "8e", 0.25, 0.25, 0], ["Tl", "4a", 0, 0, 0], ["Pu", "4b", 0, 0, 0.5], ["Pu", "8c", 0, 0.25, 0.25], ["O", "8f", 0.25, 0.25, 0.25], ["O", "8g", 0.2879, 0, 0], ["O", "16m", 0, 0.1234, 0.3821], ["O", "16m", 0, 0.1371, 0.1531]], "relaxed_in": "r²SCAN", "before_relaxation": {"source": "a calculated one from the Alexandria database", "space_group": "Im-3m", "cell": {"a": 8.794}, "sites": [["K", "8c", 0.25, 0.25, 0.25], ["Tl", "2a", 0, 0, 0], ["Pu", "6b", 0, 0.5, 0.5], ["O", "12d", 0.25, 0, 0.5], ["O", "12e", 0.2881, 0, 0]]}}, "notes_on_the_results": {"notes": ["The crystal's relaxation began in space group Im-3m with 20 atoms in the primitive cell, and didn't keep that symmetry.", "Through its 6 O, Tl shares corners with 6 Pu. Through its 6 O, each Pu shares corners with 2 Tl and 4 Pu (Pu–O–Pu 177 to 180°). That count leaves out K.", "Spin–orbit coupling changes the gap by at most a third, and on average narrows the direct gaps by under a third of the least one, so the bands are taken not to be inverted by it. Its band edges weren't searched for again with spin–orbit coupling, so its gap with that may be too wide."]}, "run_times": {"relaxation_and_ground_state": ["The learned potential PET-OMat, first guess at the structure, which DFT may not use (20 atoms): 11 s on 4 vCPUs (AMD EPYC).", "r²SCAN single point, 12 runs (20 atoms): from 14 s (5×5×5 k-mesh, light settings) to 1.8 min (4×4×4 k-mesh, spin-polarised, light settings) on 4 vCPUs, summing to 10 min.", "r²SCAN single point, 24 runs (spin-polarised): from 18 s (20 atoms, 7×7×7 k-mesh) to 5.3 min (40 atoms, 64 k-points, light settings) on 16 vCPUs, summing to 42 min.", "r²SCAN relaxation, 7 runs (spin-polarised): from 73 s (20 atoms, 5×5×5 k-mesh, 6 steps) to 29 min (40 atoms, 75 k-points, 10 steps) on 16 vCPUs (Intel Xeon), summing to 92 min.", "r²SCAN single point with band energies, 3 runs (40 atoms, spin-polarised): from 3.3 min (18 k-points, bands at 10 k-points) to 15 min (128 k-points, bands at 57 k-points) on 16 vCPUs (Intel Xeon), summing to 31 min.", "r²SCAN+SOC single point with band energies (40 atoms, 18 k-points, bands at 10 k-points): 17 min on 16 vCPUs (Intel Xeon).", "Together these used 49 vCPU-hours."]}}